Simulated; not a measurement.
{"formula": "La3GaO6", "space_group": "Cmc2_1", "property": "point defect", "of": {"defect": "interstitial La"}, "method": {"name": "r²SCAN supercell at one k-point, searched from several starting structures in PBEsol, corrected for its size, and set against HSE06's band edges", "program": "VASP 6.6.1, with our DFT code for the band edges and the permittivity, and pydefect 0.10.1 for the correction", "known_error": "This sort of defect wasn't checked systematically, but donors' levels deeper than 0.1 eV were 0.4 eV from measured ones on average, and anion vacancies' 0.6 eV; formation energies were 0.5 eV off for Schottky and Frenkel pairs, nearly all in halides, and a like calculation of neutral oxygen vacancies was 0.8 eV off."}, "notes": ["Charges from +4 to −3 were calculated, in a supercell of 60 atoms whose images lie 9.5 Å apart. There, at one mean-value k-point, away from Γ, VASP relaxed 21 defect structures with PBEsol, and then, with r²SCAN, the best at each charge that the defect held. A relaxation stops, often at its first step in the second functional, once it is predicted to gain under 4 meV more in the first or 8 meV in the second, and that gain is counted. One that runs out of steps may have up to 50 meV left. The size correction (after Kumagai and Oba) uses a static permittivity of 16.4 to 18.5 by axis.", "The remaining notes are on the crystal's structure and ground state.", "The gap in r²SCAN is typically 20 to 30% too narrow, by our tests."], "caution": "Some of these results are doubtful; see the notes after them.", "structure": {"cell": {"a": 9.404, "b": 11.829, "c": 5.684}, "sites": [["La", "4a", 0, 0.1053, 0], ["La", "8b", 0.1937, 0.3929, 0.0375], ["Ga", "4a", 0, 0.3085, 0.5752], ["O", "4a", 0, 0.286, 0.2537], ["O", "4a", 0, 0.4547, 0.6992], ["O", "8b", 0.1516, 0.2402, 0.7365], ["O", "8b", 0.159, 0.0114, 0.2719]], "relaxed_in": "r²SCAN", "starting_structure": "a calculated one from the Materials Project"}, "values": {"host_band_gap_eV": 5.48, "stable_charges": [3, 1, -3], "transition_levels": [{"charges": "+3/+1", "above_valence_band_eV": 2.96, "below_conduction_band_eV": 2.52}, {"charges": "+1/-3", "above_valence_band_eV": 4.44, "below_conduction_band_eV": 1.04}], "formation_energy_with_fermi_level_at_valence_band_top_eV": {"+3": -4.83, "+2": -1.41, "+1": 1.08, "0": 5.81, "-1": 10.26, "-2": 15.14, "-3": 18.86}, "formation_energy_with_fermi_level_in_mid_gap_eV": 3.39, "growth_for_these_energies": {"favours_the_defect": "most", "chemical_potentials_from_elements_at_0_K_eV": {"La": -3.41}, "in_equilibrium_with": ["elemental Ga", "solid La₂O₃ from the Materials Project"]}, "opposite_growth": {"chemical_potentials_from_elements_at_0_K_eV": {"La": -7.62}, "in_equilibrium_with": ["O₂ gas at 1000 K and 1 bar", "solid La₄Ga₂O₉ from the Materials Project"], "adds_to_formation_energy_eV": 4.21}, "capture_of_a_carrier": {"charge_before": 2, "captures": "electron", "zero_phonon_line_eV": 2.99, "relaxation_energy_eV": 1.04, "mean_phonon_energy_meV": 53, "huang_rhys_factor": 19.5, "classical_barrier_to_nonradiative_capture_eV": 0.91, "emission_peak_if_radiative_eV": 1.95, "emission_width_at_300_K_eV": 0.63}}, "ground_state": {"method": "r²SCAN", "program": "our DFT code", "energy_above_hull_meV_per_atom": 0, "magnetic_order": "none"}, "notes_on_the_results": {"notes": ["Aligned by the mean electrostatic potential, HSE06's valence-band top lies 0.68 eV below r²SCAN's, and its conduction-band bottom 0.35 eV above r²SCAN's, whose gap is 4.45 eV with the supercell's settings. Unless it is said below, a deep level stays put while those edges move, so its depth changes by that edge's shift.", "The level (+3/+1) takes more than one electron at once (negative U), and there the charge +2 lies 0.47 eV higher. The level (+1/−3) takes more than one electron at once (negative U), and there the charge 0 lies 0.28 eV higher, −1 lies 0.28 eV higher and −2 lies 0.72 eV higher.", "At a charge of +3, it has 5 O at 2.15 to 2.60 Å, and one Ga atom has moved 1.6 Å away from it. At a charge of +1, it has 4 O at 2.25 to 2.62 Å, and one Ga atom has moved 1.8 Å away from it. At a charge of −3, it has 4 O at 2.16 to 2.48 Å, and 2 O atoms have moved 1.7 Å off their sites.", "At a charge of −1 it or the atoms near it can rearrange, but the best such structure that was found misses being stable by 0.28 eV where it comes nearest: it has 4 O at 2.15 to 2.60 Å, and one Ga atom has moved 1.9 Å away from it.", "From its element at 0 K, whatever else that would form, it costs 3.41 eV less.", "At a charge of +2 the defect can capture an electron from the conduction-band bottom, which frees 2.99 eV. The atoms then move, by 2.9 amu^½ Å in mass-weighted distance, and give 1.04 eV to phonons, so the emission peaks at 1.95 eV. Of that relaxation, 0.32 eV is the correction for the cell's size, mostly for the ions' polarisation beyond it. The motion and its forces are only those within the cell. By the forces that set off that motion, the phonons' mean energy is 53 meV, and so the Huang–Rhys factor is 20. That makes the band 0.56 eV wide at half its height in the cold, and 0.63 eV at 300 K. The two states' parabolas cross 0.91 eV up, which is the classical barrier to capture without light. Any error in HSE06's gap passes into these energies. This capture is at the level (+2/+1), 2.49 eV above the valence-band top and 2.99 eV below the conduction-band bottom. That isn't among the levels above, since the state at a charge of +2 misses being stable by 0.47 eV where it comes nearest. In that state, with one unpaired electron and 40% of the atoms' spin on one Ga, it has 4 O at 2.24 to 2.57 Å, and one Ga atom has moved 1.8 Å away from it. Stiff modes rule the phonons' mean energy, so the Huang–Rhys factor is a lower bound. The electron is taken from its band's edge, though by this method it first traps itself in this crystal, by 0.50 eV, which would lower the zero-phonon line by as much. In our tests in GaN, this method's emission peaks were 0.15 to 0.9 eV too low.", "Where La has a partly filled d or f shell, its levels are less sure, since r²SCAN misplaces such a shell. Much of the conduction-band bottom lies on La, whose 4f levels r²SCAN misplaces, so the defect's levels are less sure than usual.", "O₂ is taken as no richer than at 1000 K and 1 bar, and all else is at 0 K. With the Fermi level less than 1.61 eV above the valence-band top its energy is below zero, so it would form until it had pushed the Fermi level back.", "The size correction reaches 1.9 eV, so the energy at a charge of +3 is less sure. Each charge's spin was chosen at a k-point that splits degenerate levels, and in PBEsol unless another came close there, so a higher one may be the true one. Only its likeliest places were calculated, so a lower one may have been missed. Only the nearest neighbours are listed, so longer bonds may be left out. HSE06 often makes so wide a gap too narrow, by a few tenths of an eV or, in the widest, by over 2 eV, so levels may lie further from one edge or both than is given, and one just inside the true gap may be missed. The edges' error also passes into the formation energies of charged states, and of those with a shallow or localised carrier."]}, "run_times": {"this_property": ["Our DFT code, r²SCAN single point (20 atoms, 32 k-points): 17 s on 4 vCPUs (AMD EPYC).", "Our DFT code, HSE06 single point with band energies (20 atoms, 16 k-points, bands at 1 k-point): 1.8 min on 16 vCPUs (AMD EPYC).", "Our DFT code, r²SCAN single point with band energies (20 atoms, 54 k-points, bands at 4 k-points): 24 s on 4 vCPUs (AMD EPYC).", "Our DFT code, r²SCAN DFPT Γ-point phonons, permittivity and Born charges with their ground state (20 atoms, 32 k-points, further k-points of its own for the field's response): 55 s on 16 vCPUs (AMD EPYC).", "pydefect, finite-size charge corrections, 29 runs: 2 to 3 s each on 4 vCPUs, summing to 65 s.", "Its runs, timed or not, include those on the perfect crystal, and any on an element, but not those behind its hull of competing phases."]}}